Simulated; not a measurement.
{"material": "amorphous Sc₀.₉Sr₀.₁O₁.₄₅ on Si", "family": "amorphous insulators on silicon, germanium and other cubic channels", "design": {"channel": "Si", "host": "Sc", "guest": "Sr", "share": 0.1, "nitrogen": 0}, "what": "one cell of amorphous Sc₀.₉Sr₀.₁O₁.₄₅", "formula": "Sc38Sr4O61", "method": "Quenched from the melt with the learned potential PET-MAD, which also gave the vibrations, and relaxed with its cell in r²SCAN (our DFT code). The gap with vibrations is from one snapshot, so its difference from the gap at rest is noisy. A gap is at Γ. It passes over one filled level for every 20 anions, and up to as many empty ones that are spread over fewer than ten atoms. The optical permittivity is from r²SCAN in VASP.", "check_against_measurements": {"summary": "This method failed its check, against internal photoemission from one group on 12 channels and photoemission from seven groups on silicon. Between channels, a change in the insulator's conduction edge over the channel's valence edge was 0.68 eV off (root mean square), where 0.5 was allowed and predicting no change gives 0.70. A change of insulator was 0.69 eV off for electrons, against 0.64, and 0.87 for holes, against 0.92. Without silica, both were about twice as far off as predicting no change. Against internal photoemission, the conduction edges of insulators other than silica lay 0.5 eV too low on silicon, on average, and 0.5 eV too high on germanium. Barriers for holes were 0.7 eV too high on average, and Al₂O₃'s and HfO₂'s on silicon 0.9 to 2.3 eV too high. Nine of the alloy channels weren't compared, SiGe among them. The channel's gap, which the barrier for electrons subtracts, is unchecked, as are the density, the permittivity and the bonds.", "properties": {}}, "caveats": ["By our own rule, a cell is partly crystallised if its cations' strongest Bragg peak is over half a perfect crystal's. Glassy ones have 0.15 to 0.4 of it, and some lie between.", "The hybrid's gaps of these glasses can miss those of real films by about 2 eV either way. Silica's is 9.9 eV against a measured 8.9 (Afanas'ev and Stesmans, 2000)."], "quench_ps": 13.8, "partly_crystallised": false, "gap_ev": {"r2scan": 4.276, "hse06": 5.347, "dielectric_dependent_pbe0": 6.19, "dielectric_dependent_pbe0_with_vibrations": 5.868}, "cations": {"Sc": {"anions_around": 5.553, "median_bond_angstrom": 2.08}, "Sr": {"anions_around": 6.5, "median_bond_angstrom": 2.579}}, "largest_force_left_ev_angstrom": 0.041, "structure_from_learned_potential": {"lattice_angstrom": [[11.261, 0.0, 0.0], [0.0, 11.261, 0.0], [0.0, 0.0, 11.261]], "sites_fractional": [["Sc", 0.0705, 0.9548, 0.6275], ["Sc", 0.3971, 0.5094, 0.3666], ["O", 0.5272, 0.3766, 0.3021], ["Sc", 0.0762, 0.2333, 0.0706], ["O", 0.1228, 0.8354, 0.1102], ["O", 0.0192, 0.1647, 0.6683], ["O", 0.1962, 0.3176, 0.5456], ["Sc", 0.1397, 0.9887, 0.2019], ["O", 0.1766, 0.0558, 0.5102], ["O", 0.1002, 0.4233, 0.039], ["Sc", 0.8864, 0.8813, 0.3703], ["O", 0.4901, 0.7937, 0.1474], ["Sc", 0.8026, 0.929, 0.6763], ["O", 0.7508, 0.8025, 0.7906], ["Sc", 0.8283, 0.012, 0.096], ["Sc", 0.7349, 0.7551, 0.9723], ["Sc", 0.2407, 0.4907, 0.1261], ["Sc", 0.9116, 0.1742, 0.297], ["O", 0.7592, 0.9051, 0.2423], ["O", 0.0951, 0.5559, 0.2214], ["Sc", 0.3955, 0.797, 0.3011], ["O", 0.3078, 0.6406, 0.266], ["Sc", 0.2054, 0.2512, 0.3784], ["O", 0.3327, 0.9213, 0.9727], ["O", 0.7361, 0.6695, 0.1279], ["Sc", 0.9908, 0.4295, 0.2932], ["O", 0.6314, 0.8979, 0.6067], ["O", 0.012, 0.2811, 0.3944], ["O", 0.2752, 0.9265, 0.3034], ["O", 0.2811, 0.3032, 0.7594], ["O", 0.4811, 0.4644, 0.7916], ["Sc", 0.3464, 0.9551, 0.7922], ["O", 0.5433, 0.2561, 0.6665], ["Sc", 0.4342, 0.3072, 0.8573], ["O", 0.9123, 0.9386, 0.5346], ["Sc", 0.626, 0.0311, 0.303], ["Sc", 0.2993, 0.4378, 0.6227], ["Sr", 0.9642, 0.364, 0.5986], ["O", 0.4465, 0.4291, 0.5272], ["O", 0.3224, 0.3582, 0.9949], ["O", 0.5547, 0.8732, 0.3589], ["Sc", 0.3391, 0.0096, 0.462], ["Sc", 0.0737, 0.6472, 0.7487], ["O", 0.761, 0.4418, 0.74], ["O", 0.846, 0.6193, 0.9126], ["O", 0.7571, 0.7429, 0.4192], ["Sc", 0.2533, 0.7697, 0.0173], ["Sr", 0.9531, 0.6768, 0.1222], ["O", 0.3891, 0.8108, 0.4928], ["O", 0.0303, 0.0553, 0.032], ["O", 0.8873, 0.8552, 0.021], ["Sr", 0.4156, 0.2397, 0.1602], ["Sc", 0.953, 0.1242, 0.8285], ["O", 0.3853, 0.0504, 0.6348], ["Sc", 0.1687, 0.395, 0.8757], ["Sc", 0.6054, 0.4308, 0.6555], ["O", 0.9572, 0.9473, 0.7814], ["O", 0.3695, 0.1801, 0.3996], ["O", 0.8389, 0.5136, 0.3191], ["Sc", 0.5906, 0.7589, 0.4985], ["O", 0.7575, 0.1331, 0.2324], ["O", 0.7407, 0.0843, 0.7304], ["Sc", 0.1498, 0.637, 0.3686], ["O", 0.5334, 0.203, 0.9539], ["O", 0.1374, 0.7835, 0.6265], ["O", 0.2752, 0.5792, 0.4937], ["O", 0.5276, 0.9816, 0.8175], ["O", 0.6126, 0.6463, 0.6462], ["Sc", 0.2975, 0.7178, 0.611], ["Sc", 0.7796, 0.6207, 0.746], ["Sc", 0.5699, 0.0777, 0.6406], ["Sc", 0.0352, 0.8971, 0.9416], ["O", 0.1832, 0.018, 0.7667], ["O", 0.8208, 0.1496, 0.9555], ["O", 0.0541, 0.2562, 0.8928], ["O", 0.1205, 0.7452, 0.8933], ["O", 0.2591, 0.5765, 0.7372], ["O", 0.9983, 0.7444, 0.3599], ["O", 0.0425, 0.4757, 0.7793], ["O", 0.9767, 0.0097, 0.2738], ["O", 0.3887, 0.7794, 0.7579], ["Sc", 0.4173, 0.6138, 0.857], ["Sc", 0.8961, 0.6318, 0.4594], ["Sc", 0.5739, 0.8084, 0.7596], ["Sc", 0.5224, 0.2739, 0.4612], ["O", 0.916, 0.6456, 0.6384], ["O", 0.9433, 0.2933, 0.1686], ["O", 0.2754, 0.3932, 0.2811], ["O", 0.5977, 0.1112, 0.4632], ["O", 0.1816, 0.167, 0.2037], ["O", 0.0365, 0.521, 0.4483], ["Sc", 0.6614, 0.0979, 0.8961], ["Sc", 0.4976, 0.9381, 0.0503], ["O", 0.5512, 0.6236, 0.3587], ["O", 0.675, 0.9535, 0.0098], ["Sc", 0.2015, 0.1697, 0.6588], ["Sr", 0.8746, 0.4064, 0.9287], ["Sc", 0.6514, 0.757, 0.2458], ["Sc", 0.6657, 0.4791, 0.3459], ["O", 0.5671, 0.7037, 0.9046], ["O", 0.5016, 0.0496, 0.1821], ["O", 0.3134, 0.6049, 0.0015], ["O", 0.6806, 0.3902, 0.4916]]}, "structure_after_r2scan": {"lattice_angstrom": [[11.265, 0.01, 0.201], [0.01, 11.248, 0.021], [0.201, 0.021, 11.144]], "sites_fractional": [["Sc", 0.0676, 0.9529, 0.6261], ["Sc", 0.3839, 0.5048, 0.3717], ["O", 0.5199, 0.3773, 0.3011], ["Sc", 0.1107, 0.2352, 0.0554], ["O", 0.1382, 0.8275, 0.0921], ["O", 0.0248, 0.1581, 0.6762], ["O", 0.1843, 0.3046, 0.5471], ["Sc", 0.1592, 0.9699, 0.1957], ["O", 0.1839, 0.0481, 0.5155], ["O", 0.0907, 0.5159, 0.0024], ["Sc", 0.887, 0.8789, 0.3661], ["O", 0.4973, 0.7983, 0.1471], ["Sc", 0.8035, 0.935, 0.6744], ["O", 0.748, 0.8104, 0.7871], ["Sc", 0.8323, 0.0106, 0.0919], ["Sc", 0.7517, 0.7691, 0.9683], ["Sc", 0.2272, 0.5006, 0.1286], ["Sc", 0.9549, 0.1627, 0.2677], ["O", 0.7588, 0.9057, 0.239], ["O", 0.086, 0.5478, 0.2329], ["Sc", 0.3983, 0.7828, 0.302], ["O", 0.2974, 0.6345, 0.2726], ["Sc", 0.2026, 0.2431, 0.3803], ["O", 0.3301, 0.9373, 0.9887], ["O", 0.7481, 0.6732, 0.1201], ["Sc", 0.98, 0.4237, 0.3017], ["O", 0.6283, 0.8964, 0.6082], ["O", 0.0062, 0.2681, 0.3933], ["O", 0.2822, 0.9169, 0.3089], ["O", 0.2777, 0.3032, 0.7636], ["O", 0.5137, 0.4382, 0.8284], ["Sc", 0.3477, 0.963, 0.806], ["O", 0.5388, 0.255, 0.6692], ["Sc", 0.4429, 0.2824, 0.8241], ["O", 0.9149, 0.9403, 0.5296], ["Sc", 0.6362, 0.0357, 0.3044], ["Sc", 0.2658, 0.4418, 0.6214], ["Sr", 0.9603, 0.3523, 0.6034], ["O", 0.424, 0.4198, 0.5325], ["O", 0.2569, 0.3418, 0.0265], ["O", 0.5485, 0.879, 0.361], ["Sc", 0.347, 0.0025, 0.4635], ["Sc", 0.0248, 0.6576, 0.753], ["O", 0.7606, 0.443, 0.7358], ["O", 0.8757, 0.6316, 0.886], ["O", 0.7454, 0.74, 0.412], ["Sc", 0.2642, 0.7629, 0.9812], ["Sr", 0.9736, 0.6776, 0.1078], ["O", 0.3899, 0.8047, 0.5132], ["O", 0.0405, 0.0692, 0.0104], ["O", 0.902, 0.8618, 0.0144], ["Sr", 0.4143, 0.2458, 0.1602], ["Sc", 0.9654, 0.1328, 0.844], ["O", 0.3842, 0.0563, 0.6438], ["Sc", 0.1709, 0.4285, 0.8716], ["Sc", 0.6035, 0.4323, 0.6584], ["O", 0.9523, 0.9506, 0.78], ["O", 0.3688, 0.1741, 0.3964], ["O", 0.8267, 0.5077, 0.3179], ["Sc", 0.5784, 0.7613, 0.5001], ["O", 0.7874, 0.1297, 0.2359], ["O", 0.7303, 0.0881, 0.7254], ["Sc", 0.1372, 0.6315, 0.3817], ["O", 0.5146, 0.187, 0.9513], ["O", 0.126, 0.7776, 0.628], ["O", 0.2613, 0.5834, 0.5049], ["O", 0.5283, 0.9787, 0.8249], ["O", 0.5936, 0.6408, 0.6518], ["Sc", 0.2898, 0.713, 0.6368], ["Sc", 0.7571, 0.6211, 0.7523], ["Sc", 0.571, 0.0736, 0.638], ["Sc", 0.0542, 0.9055, 0.9254], ["O", 0.1777, 0.0121, 0.7829], ["O", 0.8175, 0.1512, 0.9564], ["O", 0.0427, 0.2911, 0.8939], ["O", 0.1285, 0.7511, 0.8709], ["O", 0.3079, 0.5614, 0.7503], ["O", 0.9908, 0.7374, 0.3629], ["O", 0.0829, 0.4922, 0.7271], ["O", 0.9902, 0.9841, 0.258], ["O", 0.3812, 0.783, 0.7932], ["Sc", 0.4438, 0.5933, 0.8637], ["Sc", 0.8786, 0.6271, 0.4571], ["Sc", 0.5705, 0.8098, 0.7659], ["Sc", 0.5115, 0.2754, 0.4618], ["O", 0.8874, 0.6568, 0.6338], ["O", 0.9763, 0.3083, 0.1525], ["O", 0.2681, 0.3897, 0.2875], ["O", 0.596, 0.1147, 0.4639], ["O", 0.1649, 0.1533, 0.2136], ["O", 0.019, 0.5136, 0.4571], ["Sc", 0.662, 0.0974, 0.8955], ["Sc", 0.4978, 0.9492, 0.0559], ["O", 0.5363, 0.6285, 0.3557], ["O", 0.6795, 0.95, 0.0079], ["Sc", 0.2046, 0.1653, 0.6628], ["Sr", 0.8765, 0.4145, 0.9584], ["Sc", 0.6547, 0.7591, 0.242], ["Sc", 0.6532, 0.4839, 0.3438], ["O", 0.5971, 0.6852, 0.8958], ["O", 0.5165, 0.0628, 0.1849], ["O", 0.3329, 0.6003, 0.0084], ["O", 0.6636, 0.395, 0.4907]]}, "run_times": ["r²SCAN and HSE06 on the channel's crystal in our DFT code (8 atoms): 26 s on 16 vCPUs (Intel Xeon).", "melt, quench and vibrations of the glass with PET-MAD, 6 runs (103 atoms): 1,212 to 1,484 s each on 4 vCPUs (Intel Xeon).", "r²SCAN relaxation of the glass in our DFT code, 6 runs (103 atoms): 167 to 566 s each on 16 vCPUs (AMD EPYC, Intel Xeon).", "levels of the glass in our DFT code, once with HSE06 and twice with dielectric-dependent PBE0, 6 runs (103 atoms): 235 to 528 s each on 16 vCPUs (AMD EPYC, Intel Xeon).", "melt and quench of the insulator on the channel with PET-MAD, 10 runs (224 atoms): 611 to 2,261 s each on 16 vCPUs (AMD EPYC, Intel Xeon).", "r²SCAN relaxation of the stack in our DFT code, 10 runs (224 atoms): 129 to 383 s each on 16 vCPUs (AMD EPYC, Intel Xeon)."]}